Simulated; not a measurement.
{"formula": "Mn5VO12", "space_group": "C2/m", "property": "band gap and magnetic moments under pressure", "method": {"name": "r²SCAN+U+rVV10 (U = 1.7 eV on Mn and 1 eV on V), from cells of slightly less and more volume with the shape and atoms relaxed, at 0 K", "program": "dft", "known_error": "In our tests of r²SCAN on nine mostly stiff crystals without moments, the gap's dE/d ln V was on average 1.0 eV from the measured one and its dE/dP 7 meV per GPa, though a soft crystal's error per GPa can be many times that, and those tests say nothing of a magnet's slopes."}, "notes": ["Its molecules, chains or layers are only weakly bound to one another, so the modulus, and any slope per GPa, is rough.", "The remaining notes are on the crystal's structure and ground state.", "In our tests on oxides, the gap in r²SCAN with a U missed measured ones by 0.5 eV on average, and was about as often too wide as too narrow.", "r²SCAN+U+rVV10 can choose the wrong magnetic order, or give one to a crystal that really has none."], "caution": "Some of these results are doubtful; see the notes after them.", "structure": {"cell": {"a": 4.954, "b": 8.668, "c": 8.963, "beta": 79.86}, "sites": [["Mn", "2a", 0, 0, 0], ["Mn", "4g", 0, 0.3333, 0], ["Mn", "4h", 0, 0.1679, 0.5], ["V", "2d", 0, 0.5, 0.5], ["O", "4i", 0.2048, 0, 0.3938], ["O", "4i", 0.3679, 0, 0.8932], ["O", "8j", 0.2012, 0.3285, 0.3914], ["O", "8j", 0.1322, 0.1666, 0.1066]], "relaxed_in": "r²SCAN+U+rVV10 (U = 1.7 eV on Mn and 1 eV on V)", "starting_structure": "a calculated one from the Materials Project"}, "values": {"gap_slope_with_pressure_meV_per_GPa": -3.5, "gap_slope_with_log_volume_eV": 0.15, "least_direct_gap_slope_with_log_volume_eV": null, "log_moment_slope_with_log_volume": 0.1, "hydrostatic_bulk_modulus_GPa": 44.2}, "ground_state": {"method": "r²SCAN+U+rVV10", "program": "dft", "energy_above_hull_meV_per_atom": 117, "band_gap_eV": 0.99, "magnetic_order": "ferromagnetic", "kind_of_order_is_decided_in_this_method": false}, "notes_on_the_results": {"notes": ["With 2% less and more volume (steps of 0.02 in ln V), and the shape and atoms relaxed, in the same magnetic order, the pressure changes by +1.00 and −0.77 GPa, which is a bulk modulus of 44.2 GPa. Each 1% of volume changes a by 0.06%, b by 0.06% and c by 0.86%, and the angles too.", "The r²SCAN+U+rVV10 gap changes by −3 meV when squeezed and by +3 meV when stretched, so dE/d ln V is 0.15 eV and dE/dP is −3.5 meV per GPa.", "The least direct gap is given no slope, since the cell folds the bands of a smaller one.", "The integral of the spin density's size, which is 0.98 μB per atom, changes by −0.21% when squeezed and by +0.21% when stretched, so d ln m/d ln V is 0.10. The net moment doesn't change.", "A slope of under 1 eV in the volume is within the method's error, so even its sign is unsure.", "The remaining notes are on the crystal's structure and ground state.", "The magnetic order is undecided, since the lowest states are too close to rank with confidence."]}, "run_times": {"this_property": ["r²SCAN+U+rVV10 relaxation in a fixed cell, 9 runs (18 atoms, 224 k-points, spin-polarised): from 35 s (1 step) to 3.0 min (5 steps) on 16 vCPUs (AMD EPYC), summing to 15 min.", "r²SCAN+U+rVV10 single point with band energies, 3 runs (18 atoms, 224 k-points, bands at 94 k-points, spin-polarised): 29 to 41 s each on 16 vCPUs (AMD EPYC), summing to 1.7 min.", "Together these used 4.5 vCPU-hours."]}}